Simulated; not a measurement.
{"formula": "Mg2Au2In", "space_group": "P4/mbm", "property": "electric field gradients and quadrupole couplings", "method": {"name": "r²SCAN", "program": "dft", "known_error": "These runs use's own PAW data, which differ from the ground state's."}, "notes": ["The gradients are for atoms at rest. Vzz is the tensor's principal value of largest size. A coupling is the size of eQVzz/h, for the isotope's tabulated quadrupole moment Q (Stone, IAEA, INDC(NDS)-0833, 2021).", "Spin–orbit coupling is left out, which can move the gradients at and beside Au and In. In our tests it moved some heavy elements' by next to nothing, and Bi's in Bi₂Se₃ by over half."], "caution": "Some of these results are doubtful; see the notes after them.", "values": {"sites": {"Mg": {"Vzz_1e21_V_per_m2": 1.32, "asymmetry": 0.48, "isotope": "25Mg", "quadrupole_coupling_size_MHz": 6.35, "highest_NQR_line_MHz": 1.83}, "Au": {"Vzz_1e21_V_per_m2": -10.2, "asymmetry": 0.82, "Vzz_axis": "at right angles to c (towards a neighbouring Au)", "isotope": "197Au", "quadrupole_coupling_size_MHz": 135, "highest_NQR_line_MHz": 74.8}, "In": {"Vzz_1e21_V_per_m2": 11.8, "asymmetry": 0.0, "isotope": "115In", "quadrupole_coupling_size_MHz": 220, "highest_NQR_line_MHz": 36.6}}}, "structure": {"cell": {"a": 7.503, "c": 3.46}, "sites": [["Mg", "4g", 0.1569, 0.6569, 0], ["Au", "4h", 0.3612, 0.8612, 0.5], ["In", "2b", 0, 0, 0.5]], "relaxed_in": "r²SCAN", "starting_structure": "a calculated one from the Alexandria database"}, "ground_state": {"method": "r²SCAN", "program": "dft", "energy_above_hull_meV_per_atom": 30, "magnetic_order": "none"}, "notes_on_the_results": {"notes": ["By Löwdin's projections in the DFT code, Au's d orbitals hold 9.79 electrons, and dxy + dx²−y² − (dxz + dyz)/2 − dz² is 0.00, with z along the axis of Vzz. These counts move charge from anions to cations, so they compare only between sites with like neighbours, and to about 0.03 electron. A positive imbalance makes Vzz more positive, but uneven p orbitals, which aren't counted, often outweigh it.", "The gradient at Au is less sure than the known error says. Those of linear gold(I) were 11 to 38% too small, and those of square-planar gold(III) up to 1.9 mm/s off, most of all where the measured one is near zero.", "At Mg and In, a coarser mesh of k-points may change the gradient by up to a quarter, or by 0.04 × 10²¹ V/m² where it is small.", "Where the asymmetry is near 1, Vzz's sign and axis say little.", "The remaining notes are on the crystal's structure and ground state.", "Another structure of this formula, one built by analogy with a form of Sc₂Au₂In, in space group P4_2/mnm, lies 6 meV per atom below the crystal."]}, "run_times": {"this_property": ["r²SCAN single point with electric field gradients (10 atoms, 2,106 k-points): 6.0 min on 4 vCPUs (Intel Xeon).", "r²SCAN single point with electric field gradients on a coarser k-mesh as a check (10 atoms, 980 k-points): 61 s on 4 vCPUs (Intel Xeon).", "r²SCAN single point (10 atoms, 448 k-points): 27 s on 4 vCPUs (AMD EPYC).", "Together these used 30 vCPU-minutes."]}}